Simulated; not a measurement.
{"formula": "Cm3Si2S8Br", "space_group": "C2/c", "property": "relaxed structure and formation energy", "method": {"name": "r²SCAN", "program": "dft", "known_error": "On compounds of Pa to Cm in our tests, with or without rVV10, it missed over 50 measured formation enthalpies by 0.07 to 0.08 eV per atom and 147 volumes by 2.2% on average."}, "notes": ["DFT took every step of the relaxation. No distortion of lower symmetry was looked for, except any that an order of spins or orbitals brings, so the crystal may be unstable against one.", "The values with spin–orbit coupling rest on a further run, with no atom moved and the spins started along c. All the others leave it out. With Pa to Cm we haven't tested the coupling's effect on the formation energy against measurement, and it can differ much between functionals and between programs.", "The hull is built from a list of measured and predicted phases of these elements, in the same method. Most of those were relaxed by a learned potential and then loosely by DFT, which in a few left the potential's cell as it was.", "In our tests the cohesive energies of Th to Cm missed by up to 1 eV per atom.", "The density takes Cm's mass number as 247.", "A label such as Cm1 counts that element's sites, in the structure's order.", "Our list of phases has no other structure of this formula, so none was compared.", "Nearly all the compounds of Cm from which the hull is built are copies of like elements' compounds, so a missing competing phase is likelier than usual.", "Curium has no stable isotope, so this crystal is radioactive.", "The gap in r²SCAN is typically 20 to 30% too narrow, by our tests.", "With spin–orbit coupling a gap in r²SCAN is usually too narrow, so it needn't be nearer the real one than the gap without.", "r²SCAN can choose the wrong magnetic order, or give one to a crystal that really has none."], "caution": "Some of these results are doubtful; see the notes after them.", "values": {"formation_energy_eV_per_atom": -1.631, "energy_above_hull_meV_per_atom": 0, "cohesive_energy_eV_per_atom": 4.89, "band_gap_eV": 2.65, "gap_is_direct": false, "least_direct_gap_eV": 2.71, "density_g_per_cm3": 5.85, "volume_Å3_per_atom": 22.97, "magnetic_order": "ferrimagnetic", "kind_of_order_is_decided_in_this_method": false, "net_moment_μB_per_formula_unit": 7.0, "formation_energy_with_spin_orbit_eV_per_atom": -1.613, "band_gap_with_spin_orbit_eV": 2.45, "dimensions_of_bonding": 3, "is_polar": false, "nearest_neighbours_Å": {"Si–S": 2.11, "Cm–S": 2.87, "Cm–Br": 2.94}, "neighbours": {"Cm1": "8 S at 2.87 to 3.50 Å and 1 Br at 2.94 Å", "Cm2": "8 S at 2.88 to 3.06 Å and 1 Br at 3.45 Å", "Si": "4 S (3 at 2.11 and 1 at 2.12 Å) [SiS₄ tetrahedron, angles 105 to 115°]", "S1": "1 Si at 2.11 Å and 3 Cm (1 at 2.88, 1 at 3.13 and 1 at 3.50 Å)", "S2, S3 and S4": "1 Si at 2.11 to 2.12 Å and 3 Cm at 2.87 to 3.06 Å", "Br": "3 Cm (1 at 2.94 and 2 at 3.45 Å)"}, "shortest_distances_of_other_pairs_Å": {"Cm–Si": 3.58}, "lowest_mixture_of_other_formulas": [{"formula": "Cm4Si3S12", "space_group": "P2_1/c", "share_of_atoms": 0.905, "formation_energy_eV_per_atom": -1.582, "structure_is_by_analogy": true}, {"formula": "CmBr3", "space_group": "Cmcm", "share_of_atoms": 0.095, "formation_energy_eV_per_atom": -2.062, "structure_is_by_analogy": true}], "energy_above_that_mixture_meV_per_atom": -4}, "structure": {"cell": {"a": 15.766, "b": 7.614, "c": 10.862, "beta": 99.38}, "sites": [["Cm", "4e", 0, 0.1253, 0.25], ["Cm", "8f", 0.1988, 0.3766, 0.6808], ["Si", "8f", 0.1577, 0.0361, 0.0247], ["S", "8f", 0.0674, 0.1654, 0.5356], ["S", "8f", 0.1432, 0.2528, 0.1411], ["S", "8f", 0.1455, 0.0964, 0.8328], ["S", "8f", 0.2175, 0.4332, 0.4132], ["Br", "4e", 0, 0.5111, 0.25]], "relaxed_in": "r²SCAN", "before_relaxation": {"source": "a guess, made by putting other elements into another crystal's structure, with its cell estimated from like compounds, by learned potentials and a fit to DFT's volumes", "space_group": "C2/c", "cell": {"a": 15.644, "b": 7.621, "c": 10.881, "beta": 97.08}, "sites": [["Cm", "4e", 0, 0.1039, 0.25], ["Cm", "8f", 0.1977, 0.3791, 0.6817], ["Si", "8f", 0.1606, 0.0369, 0.0307], ["S", "8f", 0.0669, 0.1553, 0.5526], ["S", "8f", 0.1464, 0.2505, 0.1488], ["S", "8f", 0.1477, 0.0986, 0.8406], ["S", "8f", 0.2154, 0.4305, 0.416], ["Br", "4e", 0, 0.5029, 0.25]]}}, "notes_on_the_results": {"notes": ["The lowest orders that were compared lie within 1 meV per magnetic atom of each other, so in this method the crystal would order only below about 10 K, if at all, unless other pairs of spins couple more strongly.", "Through its 8 S and 1 Br, Cm1 shares edges with 8 Cm and 4 Si, and corners with 2 Cm. Through its 8 S and 1 Br, Cm2 shares faces with 2 Cm, edges with 4 Cm and 3 Si, and corners with 4 Cm and 2 Si. Through its 4 S, Si shares edges with 5 Cm, and corners with 2 Cm.", "The formation energy is relative to antiferromagnetic distorted double hcp Cm, diamond Si, orthorhombic S₈ and solid Br₂.", "The relaxed crystal is itself among the listed phases, one built by analogy with a form of Ce₃Si₂S₈Br.", "The magnetic order is undecided, since the lowest states are too close to rank with confidence.", "The band gap is indirect, from the zone-boundary point k = (0.5, 0.5, −0.5) to a point near k = (0.82, 0.27, 0.36). Both edges of the gap belong to the minority spin. The least direct gap within one spin lies at the zone-boundary point k = (0.5, 0.5, −0.5). Here k is in the reciprocal axes of the conventional cell."]}, "run_times": {"relaxation_and_ground_state": ["r²SCAN single point, 24 runs (spin-polarised): from 19 s (28 atoms, 18 k-points, light settings) to 2.9 min (28 atoms, 72 k-points) on 16 vCPUs, summing to 22 min.", "r²SCAN relaxation (28 atoms, 18 k-points, spin-polarised, 14 steps): 6.7 min on 16 vCPUs (Intel Xeon).", "r²SCAN single point with band energies, 4 runs (28 atoms, spin-polarised): from 62 s (15 k-points, bands at 15 k-points) to 3.9 min (72 k-points, bands at 77 k-points) on 16 vCPUs, summing to 9.6 min.", "r²SCAN+SOC single point with band energies, 2 runs (28 atoms, 15 k-points): 9.4 min (bands at 15 k-points) and 2.0 h (with a search for the band edges over many further k-points) on 16 vCPUs (Intel Xeon).", "Together these used 45 vCPU-hours."]}}